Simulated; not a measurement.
{"formula": "LaAlO3", "space_group": "R-3c", "property": "a dopant's or impurity's charge states, levels and formation energy", "of": {"defect": "interstitial H"}, "series": ["Guests between the atoms in LaAlO3 (R-3c)", "H between the atoms in different crystals"], "results": {"r²SCAN": {"method": {"name": "r²SCAN supercell at one k-point, searched from several starting structures in PBEsol, corrected for its size, and set against HSE06's band edges, with the energies of the states that are stable or nearly so from a larger supercell of 200 atoms", "program": "VASP 6.6.1 for the supercells and the alignment of the band edges, and our DFT code for the host's permittivities, gap in HSE06 and competing phases, with our own scripts for the search, the relaxations and the size correction", "known_error": "As it's run here, 10 levels of interstitial hydrogen were 0.07 eV from measured ones on average, or 25% of their mean depth, and mostly too deep. The tests of the method as it's run here weren't blind: the calculation, and our rules for which values count, were refined after results on those cases had been seen, though nothing was fitted to them. With earlier builds and no larger supercell, a blind test passed our mark on hydrogen in eight semiconductors, whose depths were 0.07 eV from measured ones on average (17% of the mean depth). In wide gaps hydrogen came out deep where a shallow state is also seen. Formation energies were checked only for 8 interstitial 3d metals in Si, and were 0.43 eV (16%) from measured ones on average, and mostly too low.", "formation_energies": "They are VASP's, all lowered by 0.04 eV, which is our DFT code's difference from it on single points at a charge of +1, each with its own elements. That is because VASP's PAW files here are lighter."}, "values": {"host_band_gap_in_HSE06_eV": 5.32, "stable_charges": [1, -1], "further_charges_may_be_stable": true, "transition_levels": [{"charges": "+1/-1", "above_valence_band_eV": 4.21, "below_conduction_band_eV": 1.11}], "formation_energy_with_fermi_level_at_valence_band_top_eV": {"+1": -0.86, "-1": 7.56}, "formation_energy_with_fermi_level_in_mid_gap_eV": 1.8, "growth_for_these_energies": {"favours_the_defect": "most", "chemical_potentials_from_elements_at_0_K_eV": {"H": -0.71}, "in_equilibrium_with": ["H₂ gas at 1000 K and 1 bar"]}}, "bader_charges": {"method": "Bader's partition of r²SCAN's density in our DFT code, on VASP's structures and spins, in units of e. They are usually much smaller than formal charges.", "by_the_cell's_charge": {"+1": {"guest": 0.55, "nearest_neighbours": [{"element": "O", "count": 1, "mean_charge": -1.44, "in_the_perfect_crystal": -1.58}]}, "−1": {"guest": -0.43, "nearest_neighbours": [{"element": "La", "count": 2, "mean_charge": 2.02, "in_the_perfect_crystal": 2.15}, {"element": "O", "count": 4, "mean_charge": -1.56, "in_the_perfect_crystal": -1.58}]}}}, "second_code": {"method": "Our DFT code repeated the stable states in r²SCAN as single points on VASP's structures and spins, with its own PAW files and its own energies of the elements. It then searched each for a lower electronic state, with the spin free and the atoms held. The structures, the band edges, any change in a larger supercell and any hydrogen-like estimate are taken from the first calculation, so those aren't checked.", "formation_energy_from_the_elements_in_mid_gap": {"VASP_eV": 1.13, "dft_eV": 1.09, "difference_as_percent": -3.4}, "search_by_charge": {"+1": "It found no state more than 0.05 eV lower.", "−1": "It found no state more than 0.05 eV lower."}}}, "HSE06": {"method": {"name": "HSE06 supercell at one k-point, with the atoms relaxed from where r²SCAN left them after a search in PBEsol, and corrected for its size, with r²SCAN's changes of energy in a larger supercell of 200 atoms", "program": "Our DFT code, after the semilocal runs in VASP 6.6.1, with our own scripts for the search, the relaxations and the size correction", "known_error": "As it's run here, 10 levels of interstitial hydrogen were 0.06 eV from measured ones on average, or 23% of their mean depth. The tests of the method as it's run here weren't blind: the calculation, and our rules for which values count, were refined after results on those cases had been seen, though nothing was fitted to them. With an earlier build of VASP, no larger supercell and the atoms held, a blind test passed our mark on hydrogen in eight semiconductors, whose depths were 0.09 eV from measured ones on average (20% of the mean depth). In wide gaps hydrogen came out deep where a shallow state is also seen."}, "values": {"host_band_gap_eV": 5.48, "stable_charges": null, "transition_levels": [{"charges": "+1/-1", "above_valence_band_eV": null, "below_conduction_band_eV": null}]}}, "DD-RSH-CAM": {"method": {"name": "DD-RSH-CAM supercell at one k-point, with the atoms relaxed from where r²SCAN left them after a search in PBEsol, and corrected for its size, with r²SCAN's changes of energy in a larger supercell of 200 atoms", "program": "Our DFT code, after the semilocal runs in VASP 6.6.1, with our own scripts for the search, the relaxations and the size correction", "known_error": "As it's run here, 10 levels of interstitial hydrogen were 0.18 eV from measured ones on average, or 67% of their mean depth, and mostly too deep. We count that as a miss. The tests of the method as it's run here weren't blind: the calculation, and our rules for which values count, were refined after results on those cases had been seen, though nothing was fitted to them. With an earlier build of VASP, no larger supercell and the atoms held, a blind test passed our mark on hydrogen in eight semiconductors, whose depths were 0.13 eV from measured ones on average (29% of the mean depth). In wide gaps hydrogen came out deep where a shallow state is also seen."}, "values": {"host_band_gap_eV": 6.42, "stable_charges": null, "transition_levels": [{"charges": "+1/-1", "above_valence_band_eV": null, "below_conduction_band_eV": null}]}}}, "agreement": "This defect has settled charges or levels only in r²SCAN, so no other functional confirms them.", "formation_energy_from_the_elements_in_mid_gap": {"about": "The guest comes from its element at 0 K, and any atom that it replaces returns to its own, so no compound limits their chemical potentials. The Fermi level is in the middle of HSE06's gap, and each method has its own lowest charge there. The elements have r²SCAN's structures and magnetic orders in each method, but for weak moments and moves worth under 0.05 eV, and any change that r²SCAN found in a larger supercell is added in each. Unless it's noted otherwise, the r²SCAN and rev-vdW-DF2 values are VASP's, shifted by our DFT code's difference from it on single points in r²SCAN. The HSE06 value comes from the same code and supercells as its levels, with no dispersion forces. The rev-vdW-DF2 value comes from single points in VASP on r²SCAN's structures and spins, at each charge within 0.5 eV of the lowest in r²SCAN. HSE06's and rev-vdW-DF2's formation energies haven't been checked against measurements.", "r²SCAN": {"program": "VASP, shifted towards our DFT code", "charge": 1, "energy_eV": 1.09}, "HSE06": {"program": "our DFT code", "charge": 1, "energy_eV": 1.06, "by_charge_with_fermi_level_at_valence_band_top_eV": {"+1": -1.68}}, "rev-vdW-DF2": {"program": "VASP, shifted towards our DFT code", "charge": 1, "energy_eV": 1.2}, "agreement": {"on_the_sign": "they agree", "spread_eV": 0.14, "spread_as_percent_of_the_mean_size": 13}}, "explaining_quantities": {"about": "These are for the first supercell, and the charges that came out stable, except those whose energy is only an estimate. Each functional relaxes from the last one's structure, and stops once it's predicted to gain under 8 meV more (16 in r²SCAN, after its first step), so distances may be a few hundredths of an Å off its own minimum, or still the last one's. One k-point can split bonds that should be equal, by as much as 6% for a soft centre in a narrow gap, and so a splitting of that size doesn't show a real distortion. A guest's move off its site may be false too. Orbitals are Kohn–Sham ones at the supercell's one k-point, which misses the band edges, and count from that functional's own valence-band top with no correction for the cell's charge, so they aren't transition levels. The nearest atoms needn't all be bonded.", "host_band_edges_on_r²SCAN's_structure_with_the_mean_potentials_aligned": {"r²SCAN": {"valence_band_top_eV": 0.0, "conduction_band_bottom_eV": 4.39}, "HSE06": {"valence_band_top_eV": -0.78, "conduction_band_bottom_eV": 4.54}}, "host_static_permittivity_in_r²SCAN_principal_values": [26.1, 26.1, 29.2], "r²SCAN": {"moments_and_shares": "within VASP's atomic spheres", "by_charge": {"+1": {"nearest_atoms_Å": {"O": [0.99, 1.71, 2.23], "Al": [1.96]}, "largest_move_of_a_host_atom_Å": 0.23, "the_cell's_moment_μB": 0, "highest_filled_orbital": {"eV": -0.13, "percent_on_the_guest": 0}, "lowest_empty_orbital": {"eV": 4.62, "percent_on_the_guest": 0}}, "-1": {"nearest_atoms_Å": {"La": [1.94, 1.94], "O": [2.07, 2.08, 2.09, 2.1]}, "largest_move_of_a_host_atom_Å": 0.3, "the_cell's_moment_μB": 0, "highest_filled_orbital": {"eV": 1.98, "percent_on_the_guest": 28}, "lowest_empty_orbital": {"eV": 4.85, "percent_on_the_guest": 0}}}}, "HSE06": {"moments_and_shares": "Hirshfeld's and Voronoi's, in our DFT code", "by_charge": {"+1": {"is_settled": false, "nearest_atoms_Å": {"O": [0.98, 1.72, 2.21], "Al": [1.97]}, "largest_move_of_a_host_atom_Å": 0.24, "the_cell's_moment_μB": 0, "highest_filled_orbital": {"eV": -0.14, "percent_on_the_guest": 0}, "lowest_empty_orbital": {"eV": 5.72, "percent_on_the_guest": 0}}, "-1": {"is_settled": false, "nearest_atoms_Å": {"La": [1.94, 1.94], "O": [2.09, 2.1, 2.11, 2.11]}, "largest_move_of_a_host_atom_Å": 0.34, "the_cell's_moment_μB": 0, "highest_filled_orbital": {"eV": 2.22, "percent_on_the_guest": 44}, "lowest_empty_orbital": {"eV": 6.01, "percent_on_the_guest": 1}}}}, "DD-RSH-CAM": {"moments_and_shares": "Hirshfeld's and Voronoi's, in our DFT code", "by_charge": {"+1": {"is_settled": false, "nearest_atoms_Å": {"O": [0.96, 1.74, 2.22], "Al": [1.98]}, "largest_move_of_a_host_atom_Å": 0.24, "the_cell's_moment_μB": 0, "highest_filled_orbital": {"eV": -0.14, "percent_on_the_guest": 0}, "lowest_empty_orbital": {"eV": 6.74, "percent_on_the_guest": 0}}, "-1": {"is_settled": false, "nearest_atoms_Å": {"La": [1.96, 1.96], "O": [2.1, 2.1, 2.11, 2.12]}, "largest_move_of_a_host_atom_Å": 0.34, "the_cell's_moment_μB": 0, "highest_filled_orbital": {"eV": 2.5, "percent_on_the_guest": 46}, "lowest_empty_orbital": {"eV": 7.06, "percent_on_the_guest": 1}}}}}, "structure": {"host": {"relaxed_in": "r²SCAN", "relaxed_by": "our DFT code", "cell": {"a": 5.369, "c": 13.111}, "sites": [["La", "6a", 0, 0, 0.25], ["Al", "6b", 0, 0, 0], ["O", "18e", 0.47, 0, 0.25]], "starting_structure": "a measured one from the Crystallography Open Database"}, "defect_in_r²SCAN": {"supercell_vectors_Å": [[-5.369, 3.1, 8.74], [-5.369, -3.1, -8.74], [0.0, -6.199, 8.74]], "the_16_nearest_atoms_from_the_guest_by_charge_Å": {"+1": [["O", -0.71, 0.13, -0.67], ["O", 0.77, 0.63, 1.39], ["Al", -0.53, 1.8, 0.56], ["O", 0.83, -2.01, -0.46], ["Al", -0.5, -1.51, -1.73], ["La", -0.54, -1.56, 1.71], ["La", 2.32, 0.11, -0.63], ["O", 0.83, 2.34, -0.63], ["O", -1.87, 1.0, 1.62], ["O", 0.83, -0.59, -2.72], ["O", -1.83, -2.31, -0.65], ["O", -1.82, 2.63, -0.48], ["O", 2.39, -1.51, 1.68], ["La", -0.48, 1.68, -2.8], ["La", -3.26, 0.1, -0.57], ["Al", 2.17, 0.09, 2.67]], "-1": [["La", 1.37, 0.8, -1.11], ["La", -1.4, -0.74, 1.12], ["O", 0.1, -1.61, -1.29], ["O", 1.58, -0.76, 1.12], ["O", -0.11, 1.66, 1.27], ["O", -1.58, 0.82, -1.12], ["Al", 1.34, -2.3, 0.0], ["Al", -1.35, -0.75, -2.19], ["Al", 1.34, 0.8, 2.19], ["Al", -1.35, 2.36, -0.01], ["O", -0.1, -2.9, 1.08], ["O", 0.08, 2.97, -1.09], ["O", -2.59, -1.69, -1.1], ["O", 0.1, -0.14, 3.29], ["O", -0.11, 0.19, -3.29], ["O", 2.59, 1.75, 1.1]]}}}, "notes": {"on all the methods": ["Charges from +1 to −1 were calculated, in a supercell of 80 atoms whose images lie 10.7 Å apart. There, at one mean-value k-point, away from Γ, VASP relaxed 39 defect structures with PBEsol, and then, with r²SCAN, the best at each charge that the defect held. A relaxation stops, often at its first step in the second functional, once it is predicted to gain under 4 meV more in the first or 8 meV in the second (16 after its first step), and that gain is counted. One that runs out of steps may have up to 50 meV left. The size correction (after Kumagai and Oba) uses a static permittivity of 26 to 29 by axis. Of the structures in PBEsol, 24 began from random places, at charges of +1 and −1, and one of these came to no usable end. Where PBEsol left other forms near the best there, the lowest few were relaxed in r²SCAN too. Last, four in PBEsol began from the best structure of a nearby charge. That stage found no clearly lower state that is counted. Since the first supercell's size can decide between close structures, one more of them, at a charge of +1, was relaxed in r²SCAN in a larger one too. No clearly lower state came of that.", "Much of the conduction-band bottom lies on La, whose 4f levels r²SCAN misplaces, so the defect's levels are less sure than usual.", "Only its likeliest places and some random ones were calculated, so a lower one may have been missed.", "Only the nearest neighbours are listed, so longer bonds may be left out.", "Every value leaves out spin–orbit coupling, which in r²SCAN hardly changes the host's gap.", "The host was relaxed with its symmetry kept. On a coarser k-mesh that both codes took, VASP's gap with the supercell's PAW files differs from our DFT code's in HSE06 by +0.005 eV (+0.1%), and in DD-RSH-CAM by +0.012 eV (+0.2%).", "DD-RSH-CAM's share of exact exchange comes from the electronic permittivity in r²SCAN, and wasn't made self-consistent. Fitted to the screening in the random-phase approximation on r²SCAN's bands, its inverse range is 1.53 Å⁻¹.", "The search can still miss a lower structure. In 91 settled defects of a random sample, twelve further random starting structures at each charge that they held lowered the least energy at some Fermi level by over 0.1 eV in 11, in r²SCAN's first supercell. The median of those falls was 0.4 eV (17% of the gap), and the largest 1.9 eV. Counting unstable charges too, 27 of 424 states fell by over 0.1 eV. This record's values include no such further random structures.", "To scale any error here, 0.1 eV is 1.9% of this crystal's gap in HSE06. The tests and other runs of ours that the methods' notes cite mostly used earlier builds of the programs."], "on r²SCAN": ["Aligned by the mean electrostatic potential, HSE06's valence-band top lies 0.78 eV below r²SCAN's, and its conduction-band bottom 0.14 eV above r²SCAN's, whose gap is 4.39 eV with the supercell's settings. Unless it is said below, a deep level stays put while those edges move, so its depth changes by that edge's shift.", "With r²SCAN, VASP also relaxed the states that are stable or nearly so in a larger supercell, of 200 atoms whose images lie 14.2 Å apart, and corrected them likewise. That changed their energies by +0.01 eV at +1 and −0.01 eV at −1. The results include those changes, while the structures are the first cell's. Any other charge takes the change of the nearest one that was repeated. Counting from the valence-band top, the first cell alone gave (+1/−1) unsettled at 4.22 eV.", "The level (+1/−1) is where those two charges cross, but the charge 0 may be stable between them, since the search for a trapped electron found, as its lowest, one that has at most a quarter of its orbital on any one atom, and whose depth this method can't give. Such a carrier can still be a small polaron that one atom shares with its neighbours. By r²SCAN or r²SCAN+rVV10, with the self-interaction taken out, most that we examined had over two thirds of their orbital on seven atoms. The charge of −1 may not be stable at all, since the state at a charge of 0 may lie lower.", "At a charge of +1, it has 1 O at 0.99 Å. At a charge of −1, it has 2 La at 1.94 Å and 4 O at 2.07 to 2.10 Å.", "These further numbers aren't settled. A state at a charge of 0 isn't counted, since a carrier might trap itself more deeply. If it is counted, then by r²SCAN's own states, at +1, 0 and −1, the metastable (+1/0) lies 0.16 eV below the conduction-band bottom. At a charge of 0 the search for a trapped electron found one that is bound by 0.77 eV, but only 24% of it lies on its leading atom. The distortion that traps the electron costs 2.68 eV, so that its light would peak at 1.87 eV.", "H₂ is taken as no richer than at 1000 K and 1 bar, and all else is at 0 K. With the Fermi level less than 0.86 eV above the valence-band top its energy is below zero, so it would form until it had pushed the Fermi level back.", "HSE06 often makes so wide a gap too narrow, by a few tenths of an eV or, in the widest, by over 2 eV, so levels may lie further from one edge or both than is given, and one just inside the true gap may be missed. The edges' error also passes into the formation energies of charged states, and of those with a shallow or localised carrier.", "The chemical potentials rest on energies at 0 K in r²SCAN, by our DFT code, of the elements, the host and any competing phases, each relaxed within its symmetry and searched for lower magnetic states in small cells. Those phases were picked from lists of known and predicted crystals by earlier calculations and learned potentials' estimates, so one may have been missed. Unmeasured cells that seem to be only the host with a little of the guest weren't counted."], "on HSE06": ["Our DFT code then relaxed the perfect cell and three of the defect's structures in HSE06, on the same lattice. The perfect cell's atoms moved by up to 0.03 Å, which gained 0.03 eV, and the defect's structures were given the same moves beforehand. The valence-band top and the gap of 5.48 eV are HSE06's by our DFT code for the crystal's own cell, whose atoms were relaxed likewise, but on a k-mesh and with its symmetry kept. That widened the gap by 0.16 eV.", "At each structure's end our DFT code searched for a lower electronic state, with the net spin free. The atoms were held in that search, so it can miss a state that is lower only once they have moved. For the states that count it found none more than 0.03 eV lower.", "With r²SCAN, VASP also relaxed the states that are stable or nearly so in a larger supercell, of 200 atoms whose images lie 14.2 Å apart, and corrected them likewise. That changed their energies by +0.01 eV at +1 and −0.01 eV at −1. HSE06 wasn't run in that cell, and its energies at those charges are given the same changes. Any other charge takes the change of the nearest one that was repeated.", "As the Fermi level rises through the gap, the defect's charge seems to go from +1 to −1. (+1/−1) isn't settled: at a charge of 0, the search for a trapped electron found, as its lowest, one that has at most a quarter of its orbital on any one atom, and whose depth this method can't give. Such a carrier can still be a small polaron that one atom shares with its neighbours. By r²SCAN or r²SCAN+rVV10, with the self-interaction taken out, most that we examined had over two thirds of their orbital on seven atoms. Whatever that state's energy, the charges +1 and −1 cross 4.31 eV above the valence-band top and 1.17 eV below the conduction-band bottom, so the donor level is at least that deep. The charge of −1 may not be stable at all, since the state at a charge of 0 may lie lower.", "Counting from the valence-band top, the study from r²SCAN's energies, in HSE06's gap of 5.32 eV on r²SCAN's structure, has (+1/−1) unsettled at 4.21 eV.", "At a charge of +1, it has 1 O at 0.98 Å. At a charge of −1, it has 2 La at 1.94 Å and 4 O at 2.10 Å.", "The defect's own relaxation in HSE06 gained 0.03 eV at +1 and 0.03 eV at −1.", "From H₂ gas at 1000 K and 1 bar, whatever else that would form, H⁺ costs −0.97 eV with the Fermi level at the valence-band top.", "These further numbers aren't settled. A state at a charge of 0 isn't counted, since a carrier is held only weakly or loosely, and a distortion that wasn't calculated might trap it. If it is counted, then by HSE06's own states, at +1, 0 and −1, the metastable (+1/0) lies 0.08 eV below the conduction-band bottom, and the uncounted state at a charge of 0 misses being stable by 1.09 eV.", "HSE06 often makes so wide a gap too narrow, by a few tenths of an eV or, in the widest, by over 2 eV, so levels may lie further from one edge or both than is given, and one just inside the true gap may be missed."], "on DD-RSH-CAM": ["Our DFT code then relaxed the perfect cell and three of the defect's structures in DD-RSH-CAM, on the same lattice. The perfect cell's atoms moved by up to 0.02 Å, which gained 0.02 eV, and the defect's structures were given the same moves beforehand. The valence-band top and the gap of 6.42 eV are DD-RSH-CAM's by our DFT code for the crystal's own cell, whose atoms were relaxed likewise, but on a k-mesh and with its symmetry kept. That widened the gap by 0.10 eV. DD-RSH-CAM's share of exact exchange falls from 100% at short range to 23% at long range, which is the inverse of the crystal's electronic permittivity, and is half way between at 0.3 Å.", "At each structure's end our DFT code searched for a lower electronic state, with the net spin free. The atoms were held in that search, so it can miss a state that is lower only once they have moved. For the states that count it found none more than 0.03 eV lower.", "With r²SCAN, VASP also relaxed the states that are stable or nearly so in a larger supercell, of 200 atoms whose images lie 14.2 Å apart, and corrected them likewise. That changed their energies by +0.01 eV at +1 and −0.01 eV at −1. DD-RSH-CAM wasn't run in that cell, and its energies at those charges are given the same changes. Any other charge takes the change of the nearest one that was repeated.", "As the Fermi level rises through the gap, the defect's charge seems to go from +1 to −1. (+1/−1) isn't settled: at a charge of 0, the search for a trapped electron found, as its lowest, one that has at most a quarter of its orbital on any one atom, and whose depth this method can't give. Such a carrier can still be a small polaron that one atom shares with its neighbours. By r²SCAN or r²SCAN+rVV10, with the self-interaction taken out, most that we examined had over two thirds of their orbital on seven atoms. Whatever that state's energy, the charges +1 and −1 cross 5.12 eV above the valence-band top and 1.30 eV below the conduction-band bottom, so the donor level is at least that deep. The charge of −1 may not be stable at all, since the state at a charge of 0 may lie lower.", "Counting from the valence-band top, the study from r²SCAN's energies, in HSE06's gap of 5.3 eV, has (+1/−1) unsettled at 4.21 eV.", "At a charge of +1, it has 1 O at 0.96 Å. At a charge of −1, it has 2 La at 1.96 Å and 4 O at 2.11 Å.", "The defect's own relaxation in DD-RSH-CAM gained 0.04 eV at +1 and 0.03 eV at −1.", "From H₂ gas at 1000 K and 1 bar, whatever else that would form, H⁺ costs −1.82 eV with the Fermi level at the valence-band top.", "These further numbers aren't settled. A state at a charge of 0 isn't counted, since a carrier is held only weakly or loosely, and a distortion that wasn't calculated might trap it. If it is counted, then by DD-RSH-CAM's own states, at +1, 0 and −1, the metastable (+1/0) lies 0.13 eV below the conduction-band bottom, and the uncounted state at a charge of 0 misses being stable by 1.17 eV.", "In our tests on oxides of Zn, Cd or main-group metals, DD-RSH-CAM's gap was usually wider than the measured one, in nine of them by 0.7 eV on average. So this gap may be too wide, and levels may lie nearer one edge or both than is given."]}, "run_times": ["HSE06 single point, with a search for lower states, in our DFT code (80 atoms): 320 s on 8 vCPUs (AMD EPYC).", "HSE06 relaxation, with a search for lower states, in our DFT code, 4 runs (80 to 81 atoms): 750 to 2,174 s each on 8 vCPUs (AMD EPYC, Intel Xeon).", "HSE06 band edges of the host in our DFT code (10 atoms): 9 s on 16 vCPUs (AMD EPYC).", "HSE06 relaxation of the host's own cell in our DFT code (10 atoms): 35 s on 8 vCPUs (Intel Xeon).", "HSE06 band edges of the host in our DFT code (10 atoms): 36 s on 8 vCPUs (Intel Xeon).", "DD-RSH-CAM single point, with a search for lower states, in our DFT code (80 atoms): 843 s on 8 vCPUs (Intel Xeon).", "DD-RSH-CAM relaxation, with a search for lower states, in our DFT code, 4 runs (80 to 81 atoms): 679 to 3,156 s each on 8 vCPUs (AMD EPYC, Intel Xeon).", "DD-RSH-CAM band edges of the host in our DFT code (10 atoms): 19 s on 16 vCPUs (AMD EPYC).", "DD-RSH-CAM relaxation of the host's own cell in our DFT code (10 atoms): 54 s on 8 vCPUs (Intel Xeon).", "DD-RSH-CAM band edges of the host in our DFT code (10 atoms): 38 s on 8 vCPUs (AMD EPYC).", "HSE06 single point of a reference in our DFT code (2 atoms): 5 s on 8 vCPUs (AMD EPYC).", "DD-RSH-CAM single point of a reference in our DFT code (2 atoms): 11 s on 8 vCPUs (Intel Xeon).", "r²SCAN single point, with a search for lower states, in our DFT code, 3 runs (80 to 81 atoms): 48 to 75 s each on 8 vCPUs (AMD EPYC, Intel Xeon).", "r²SCAN single point of a reference in our DFT code (2 atoms): 4 s on 8 vCPUs (AMD EPYC)."]}